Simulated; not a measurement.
{"what": "Decomposition of Al(iPr-amd)Cl2 in the gas", "formula": "AlC8H17N2Cl2", "abbreviations": {"iPr-amd": "N,N'-diisopropylacetamidinate, C8H17N2"}, "about": "The first step by which one uncharged molecule falls into two, in the gas, which competes with atomic layer deposition. Routes of several steps, chains of radicals, reactions between molecules and those on surfaces weren't searched, and any of them can be far faster. The molecule is a precursor, a co-reactant or a possible by-product of a cycle that deposits a conductor, and may never have been made. Formulas show which atoms are joined, and no multiple bonds.", "method": {"program": "Our DFT code, in Gaussian basis sets, with all electrons and scalar relativity (X2C), but for the values that are marked as in plane waves.", "search": "The learned potential OrbMol-v2 searched each species' shapes, conformers and spins. It also ranked the breaking of every bond outside a ring, and the usual eliminations, in which an atom or group moves through a ring of up to six to another that then leaves. It sought the saddles of up to six with low products. DFT followed the loss of each ligand from a metal, and what the potential found likeliest of the rest. Retro-ene steps, those that break two bonds of a ring, and most within one alkyl group weren't searched.", "structures": "The lowest few forms of each low spin, and the saddles, were relaxed in PBE0-D3(BJ), which also gave the harmonic vibrations. That used x2c-TZVPPall on C and H, and the energies' basis on other atoms.", "energies": "Single points on those structures, each with a search for lower electronic states, in x2c-TZVPPall (quadruple zeta from K on) with added diffuse functions, and with no counterpoise correction. Open shells are unrestricted, and so is a singlet where that lowers it. Each species has the spin that is lowest in ωB97M-V, which is the main method, and a saddle has the molecule's. ωB97M(2) is a double hybrid, which can fail badly for a partly filled d shell.", "CCSD(T)": "On restricted Hartree–Fock orbitals, in x2c-TZVPPall, plus MP2's change on going to x2c-QZVPPall with added diffuse functions. Hf to Hg instead have cc-pwCVTZ-PP and cc-pwCVQZ-PP, with core potentials. The valence is correlated, with any shells just under it. It isn't extrapolated to a complete basis.", "ωB97M-V in PySCF": "A repeat in a second code, PySCF, on the same structures, in def2-TZVPPD, which has core potentials beyond Kr and otherwise no relativity.", "plane_waves": "Four functionals that are used on metals' surfaces are shown for comparison, and enter no rate. They are PAW single points on the same structures and spins, with 10 Å or more between periodic images, and cutoffs centred on 510 or 570 eV. RPBE has no dispersion, and optB88-vdW is close kin to rev-vdW-DF2, so their agreement shows little.", "thermal_terms": "An ideal gas of rigid rotors with unscaled harmonic vibrations, in one conformer. The entropy of modes under about 100 cm⁻¹ is damped by Grimme's formula. All the methods share these terms, and the spin–orbit shift.", "charges_and_bond_orders": "Intrinsic charges come from our DFT code's own form of intrinsic atomic orbitals, and bond orders are Wiberg–Mayer indices in similar orbitals.", "rates": "A channel with a saddle has transition-state theory's rate, with no tunnelling. One without is a rough ceiling, as no path was calculated: the equilibrium constant, times the rate at which its products would rejoin at every collision of hard spheres 5 Å across. That ceiling and kT/h cap every channel. A barrier to rejoining, a change of spin or the need to line up can make the real rate lower by powers of ten. Each is then slowed to 100 Pa of N2 by Lindemann and Hinshelwood's formula, with strong collisions and harmonic states. They're forward rates alone, and an error of 10 kJ/mol changes one 8-fold at 300 °C. The shared entropies' error can be tenfold too, and isn't in the spread."}, "check_against_measurements": "A check on 9 measured activation energies (of β-hydride elimination from alkyls of B, Al and Ga, and of the decay of SiH4, Si2H6 and GeH4) missed its marks, as only 5 gave a saddle in PBE0. With ωB97M-V added for such saddles, 9 of the same cases give one, and ωB97M-V is off by a mean of 10 kJ/mol (6.3%), and most on Si2H6, whose saddle lies under its products. Its changes between like molecules are 83% off, and too few are clear for a verdict. On 36 measured main-group bond enthalpies (nearly all to H, halogens or alkyls, and none of them to Ga or In), ωB97M-V is off by a mean of 10 kJ/mol (3.1%), and passes the marks that were set beforehand. Those had too few cases like this molecule's fastest channel to check it. Against 5 measured rates of silanes' and aluminium alkyls' eliminations at high pressure, the rates were off by a mean factor of 18.1 in ωB97M-V, 19.8 in PBE0-D3(BJ) and 86.0 in r²SCAN-D4. As free-energy barriers, in ωB97M-V, 8 differences between them of over 0.2 eV (0.68 on average) were 29% off, and 100% had the right sign. So ωB97M-V missed our pass mark (tenfold, with differences under 50% off and 85% right in sign). No transition metal's rate was checked, nor the slowing at low pressure.", "searched": {"starts_of_the_molecule": 36, "channels_ranked_by_the_learned_potential": 17, "saddles_sought": 5, "saddles_that_it_found": 5}, "channels": [{"reaction": "Al(iPr-amd)Cl2 → AlHCl2 + CH3CH(CH3)NC(CH3)NC(CH3)CH3", "how": "H moves from C to Al, in a form in which a ligand has partly or wholly let go of the metal", "products_less_the_molecule": {"enthalpy_at_298_K_kJ_per_mol": {"ωB97M-V": 312.2, "PBE0-D3(BJ)": 321.2, "r²SCAN-D4": 314.2, "ωB97M(2)": 311.4, "CCSD(T)": 309.0, "ωB97M-V in PySCF": 313.5}, "agreement": "They agree on its sign, and span 12 kJ/mol, or 4% of ωB97M-V's.", "the_same_in_plane_waves": {"rev-vdW-DF2": 287.9, "r²SCAN+rVV10": 317.3, "optB88-vdW": 290.1, "RPBE": 241.3}, "PBE0-D3(BJ)_entropy_at_298_K_and_1_bar_J_per_mol_K": 202}, "saddle": {"notes": "It's the lowest of 24 tries with the learned potential, refined in PBE0-D3(BJ). Only the potential's own saddle, which lies close by, was followed downhill to both sides. At the saddle these bonds of the molecule are already open: Al–N (3.04 Å). So it may join an isomer of the molecule to a complex of the products. The opening's own barrier wasn't calculated, which makes the rate a ceiling for this route, and another molecule's saddle may be of another kind. In ωB97M-V's enthalpy it lies below the separate products.", "over_the_molecule": {"enthalpy_at_298_K_kJ_per_mol": {"ωB97M-V": 186.4, "PBE0-D3(BJ)": 179.5, "r²SCAN-D4": 169.9, "ωB97M(2)": 188.9, "CCSD(T)": 191.3, "ωB97M-V in PySCF": 187.0}, "agreement": "They agree on its sign, and span 21 kJ/mol, or 11% of ωB97M-V's.", "the_same_in_plane_waves": {"rev-vdW-DF2": 161.1, "r²SCAN+rVV10": 170.6, "optB88-vdW": 159.1, "RPBE": 173.8}, "PBE0-D3(BJ)_entropy_at_298_K_and_1_bar_J_per_mol_K": -14}, "in_PBE0-D3(BJ)": {"imaginary_wavenumber_cm⁻¹": 380, "breaking": [{"bond": "C–H", "length_Å": 1.768, "PBE0_order": 0.2}, {"bond": "Al–N", "length_Å": 3.035, "PBE0_order": 0.04}], "forming": [{"bond": "Al–H", "length_Å": 1.622, "PBE0_order": 0.61}], "atoms_Å": "Al 0.000 0.000 0.000; C -3.717 -1.554 1.352; H -3.754 -1.117 2.352; H -4.495 -1.078 0.754; H -3.920 -2.618 1.426; C -2.368 -1.364 0.730; N -1.851 -0.173 0.491; C -2.691 1.021 0.702; H -3.425 0.789 1.476; C -3.428 1.356 -0.588; H -4.088 2.212 -0.435; H -2.715 1.604 -1.375; H -4.035 0.515 -0.930; C -1.879 2.204 1.194; H -1.134 2.516 0.458; H -2.546 3.051 1.360; H -1.365 1.979 2.127; N -1.677 -2.474 0.524; C -0.844 -2.703 -0.456; H 0.458 -1.511 -0.370; C 0.121 -3.831 -0.273; H 0.486 -3.863 0.751; H -0.414 -4.764 -0.476; H 0.956 -3.758 -0.966; C -1.220 -2.366 -1.874; H -1.808 -1.453 -1.937; H -1.825 -3.196 -2.253; H -0.339 -2.267 -2.504; Cl 0.127 1.195 -1.764; Cl 1.177 0.643 1.649"}}, "ceiling_on_the_forward_rate_at_300_°C": {"log10_per_s_in_100_Pa_of_N2": {"ωB97M-V": -7.8, "PBE0-D3(BJ)": -8.7, "r²SCAN-D4": -8.0, "ωB97M(2)": -7.8, "CCSD(T)": -7.5}, "in_ωB97M-V": {"at_high_pressure": {"log10_per_s": -7.8, "Arrhenius_energy_kJ_per_mol": 316, "log10_of_the_prefactor_per_s": 20.9}, "log10_of_the_share_of_10_Pa_of_this_reactant_that_this_step_alone_would_split_at_equilibrium": -6.7}}}, {"reaction": "Al(iPr-amd)Cl2 → Al(CH3CH(CH3)NC(CH3)NCHCH3)Cl2 + CH3", "how": "a covalent bond breaks", "products_less_the_molecule": {"enthalpy_at_298_K_kJ_per_mol": {"ωB97M-V": 330.6, "PBE0-D3(BJ)": 312.2, "r²SCAN-D4": 285.7, "ωB97M(2)": 338.1, "CCSD(T)": 331.5, "ωB97M-V in PySCF": 331.3}, "agreement": "They agree on its sign, and span 52 kJ/mol, or 16% of ωB97M-V's.", "the_same_in_plane_waves": {"rev-vdW-DF2": 305.2, "r²SCAN+rVV10": 288.1, "optB88-vdW": 299.9, "RPBE": 264.6}, "PBE0-D3(BJ)_entropy_at_298_K_and_1_bar_J_per_mol_K": 187}, "ceiling_on_the_forward_rate_at_300_°C": {"log10_per_s_in_100_Pa_of_N2": {"ωB97M-V": -10.2, "PBE0-D3(BJ)": -8.5, "r²SCAN-D4": -6.1, "ωB97M(2)": -10.9, "CCSD(T)": -10.3}, "in_ωB97M-V": {"at_high_pressure": {"log10_per_s": -10.2, "Arrhenius_energy_kJ_per_mol": 332, "log10_of_the_prefactor_per_s": 20.0}, "log10_of_the_share_of_10_Pa_of_this_reactant_that_this_step_alone_would_split_at_equilibrium": -8.1}}}, {"reaction": "Al(iPr-amd)Cl2 → Al(CH3)Cl2 + CH3CH(CH3)NCNCH(CH3)CH3", "how": "C moves from C to Al, in a form in which a ligand has partly or wholly let go of the metal", "products_less_the_molecule": {"enthalpy_at_298_K_kJ_per_mol": {"ωB97M-V": 286.2, "PBE0-D3(BJ)": 289.5, "r²SCAN-D4": 276.4, "ωB97M(2)": 285.0, "CCSD(T)": 287.5, "ωB97M-V in PySCF": 287.4}, "agreement": "They agree on its sign, and span 13 kJ/mol, or 5% of ωB97M-V's.", "the_same_in_plane_waves": {"rev-vdW-DF2": 261.6, "r²SCAN+rVV10": 281.2, "optB88-vdW": 263.1, "RPBE": 197.2}, "PBE0-D3(BJ)_entropy_at_298_K_and_1_bar_J_per_mol_K": 219}, "saddle": {"notes": "It's the lowest of 32 tries with the learned potential, refined in PBE0-D3(BJ). Only the potential's own saddle, which lies close by, was followed downhill to both sides. At the saddle these bonds of the molecule are already open: Al–N (3.56 Å). So it may join an isomer of the molecule to a complex of the products. The opening's own barrier wasn't calculated, which makes the rate a ceiling for this route, and another molecule's saddle may be of another kind. In ωB97M-V's enthalpy it lies below the separate products.", "over_the_molecule": {"enthalpy_at_298_K_kJ_per_mol": {"ωB97M-V": 255.9, "PBE0-D3(BJ)": 248.1, "r²SCAN-D4": 232.0, "ωB97M(2)": 256.0, "CCSD(T)": 255.0, "ωB97M-V in PySCF": 256.5}, "agreement": "They agree on its sign, and span 25 kJ/mol, or 10% of ωB97M-V's.", "the_same_in_plane_waves": {"rev-vdW-DF2": 226.6, "r²SCAN+rVV10": 233.7, "optB88-vdW": 226.2, "RPBE": 212.9}, "PBE0-D3(BJ)_entropy_at_298_K_and_1_bar_J_per_mol_K": 12}, "in_PBE0-D3(BJ)": {"imaginary_wavenumber_cm⁻¹": 421, "breaking": [{"bond": "C–C", "length_Å": 2.078, "PBE0_order": 0.37}, {"bond": "Al–N", "length_Å": 1.834, "PBE0_order": 0.53}], "forming": [{"bond": "Al–C", "length_Å": 2.072, "PBE0_order": 0.43}], "atoms_Å": "Al 0.000 0.000 0.000; C -0.356 -1.624 -1.237; H -0.002 -2.112 -0.304; H -1.349 -2.040 -1.394; H 0.343 -1.967 -1.995; C -0.786 0.144 -2.241; N -0.555 1.086 -1.369; C -0.665 2.498 -1.752; H -1.620 2.623 -2.273; C 0.466 2.889 -2.686; H 0.365 3.933 -2.985; H 1.429 2.763 -2.185; H 0.460 2.274 -3.587; C -0.672 3.323 -0.482; H 0.271 3.198 0.058; H -0.786 4.381 -0.718; H -1.488 3.025 0.178; N -1.177 -0.079 -3.364; C -1.245 -1.182 -4.281; H -1.338 -2.105 -3.698; C 0.029 -1.250 -5.108; H 0.906 -1.367 -4.471; H -0.014 -2.095 -5.797; H 0.150 -0.335 -5.691; C -2.479 -1.036 -5.154; H -3.383 -0.993 -4.547; H -2.558 -1.883 -5.837; H -2.419 -0.120 -5.744; Cl 2.064 0.126 0.435; Cl -1.270 -0.091 1.684"}}, "ceiling_on_the_forward_rate_at_300_°C": {"log10_per_s_in_100_Pa_of_N2": {"ωB97M-V": -9.6, "PBE0-D3(BJ)": -8.9, "r²SCAN-D4": -7.4, "ωB97M(2)": -9.6, "CCSD(T)": -9.5}, "in_ωB97M-V": {"at_high_pressure": {"log10_per_s": -9.6, "Arrhenius_energy_kJ_per_mol": 261, "log10_of_the_prefactor_per_s": 14.2}, "log10_of_the_share_of_10_Pa_of_this_reactant_that_this_step_alone_would_split_at_equilibrium": -5.2}}}, {"reaction": "Al(iPr-amd)Cl2 → Al(CH3)Cl2 + CH3CH(CH3)NC(CH3)NCHCH3", "how": "C moves from C to Al, in a form in which a ligand has partly or wholly let go of the metal", "products_less_the_molecule": {"enthalpy_at_298_K_kJ_per_mol": {"ωB97M-V": 286.1, "PBE0-D3(BJ)": 296.4, "r²SCAN-D4": 288.0, "ωB97M(2)": 287.1, "CCSD(T)": 284.8, "ωB97M-V in PySCF": 287.5}, "agreement": "They agree on its sign, and span 12 kJ/mol, or 4% of ωB97M-V's.", "the_same_in_plane_waves": {"rev-vdW-DF2": 268.5, "r²SCAN+rVV10": 292.2, "optB88-vdW": 270.5, "RPBE": 205.5}, "PBE0-D3(BJ)_entropy_at_298_K_and_1_bar_J_per_mol_K": 225}, "saddle": {"notes": "It's the lowest of 24 tries with the learned potential, refined in PBE0-D3(BJ). Only the potential's own saddle, which lies close by, was followed downhill to both sides. At the saddle these bonds of the molecule are already open: Al–N (2.99 Å). So it may join an isomer of the molecule to a complex of the products. The opening's own barrier wasn't calculated, which makes the rate a ceiling for this route, and another molecule's saddle may be of another kind. In ωB97M-V's enthalpy it lies below the separate products.", "over_the_molecule": {"enthalpy_at_298_K_kJ_per_mol": {"ωB97M-V": 252.3, "PBE0-D3(BJ)": 246.8, "r²SCAN-D4": 235.4, "ωB97M(2)": 258.2, "CCSD(T)": 258.4, "ωB97M-V in PySCF": 252.8}, "agreement": "They agree on its sign, and span 23 kJ/mol, or 9% of ωB97M-V's.", "the_same_in_plane_waves": {"rev-vdW-DF2": 232.5, "r²SCAN+rVV10": 235.6, "optB88-vdW": 231.3, "RPBE": 248.3}, "PBE0-D3(BJ)_entropy_at_298_K_and_1_bar_J_per_mol_K": -18}, "in_PBE0-D3(BJ)": {"imaginary_wavenumber_cm⁻¹": 419, "breaking": [{"bond": "C–C", "length_Å": 2.007, "PBE0_order": 0.48}, {"bond": "Al–N", "length_Å": 2.986, "PBE0_order": 0.0}], "forming": [{"bond": "Al–C", "length_Å": 2.101, "PBE0_order": 0.42}], "atoms_Å": "Al 0.000 0.000 0.000; C -3.494 -2.016 1.036; H -4.266 -1.561 1.650; H -3.873 -2.149 0.020; H -3.260 -3.005 1.434; C -2.289 -1.129 1.058; N -2.387 -0.049 1.792; C -1.303 0.606 2.264; H -1.590 1.553 2.711; C -0.252 1.806 1.045; H 0.222 2.230 1.924; H 0.557 1.907 0.290; H -1.063 2.434 0.685; C -0.312 -0.153 3.115; H 0.026 -1.076 2.651; H 0.560 0.452 3.358; H -0.828 -0.408 4.044; N -1.204 -1.395 0.328; C -1.050 -2.725 -0.282; H -2.047 -3.118 -0.493; C -0.360 -3.655 0.707; H -0.909 -3.710 1.649; H -0.284 -4.664 0.296; H 0.648 -3.294 0.921; C -0.299 -2.676 -1.599; H -0.808 -2.051 -2.331; H -0.217 -3.686 -2.002; H 0.717 -2.295 -1.469; Cl -0.288 0.729 -1.986; Cl 1.996 -0.580 0.467"}}, "ceiling_on_the_forward_rate_at_300_°C": {"log10_per_s_in_100_Pa_of_N2": {"ωB97M-V": -10.5, "PBE0-D3(BJ)": -10.0, "r²SCAN-D4": -9.0, "ωB97M(2)": -11.0, "CCSD(T)": -11.1}, "in_ωB97M-V": {"at_high_pressure": {"log10_per_s": -10.5, "Arrhenius_energy_kJ_per_mol": 263, "log10_of_the_prefactor_per_s": 13.5}, "log10_of_the_share_of_10_Pa_of_this_reactant_that_this_step_alone_would_split_at_equilibrium": -5.0}}}, {"reaction": "Al(iPr-amd)Cl2 → AlCl2 + iPr-amd", "how": "a ligand leaves the metal", "products_less_the_molecule": {"enthalpy_at_298_K_kJ_per_mol": {"ωB97M-V": 535.0, "PBE0-D3(BJ)": 512.6, "r²SCAN-D4": 501.9, "ωB97M(2)": 532.2, "CCSD(T)": 529.9, "ωB97M-V in PySCF": 535.5}, "agreement": "They agree on its sign, and span 34 kJ/mol, or 6% of ωB97M-V's.", "the_same_in_plane_waves": {"rev-vdW-DF2": 487.9, "r²SCAN+rVV10": 503.7, "optB88-vdW": 490.7, "RPBE": 434.2}, "PBE0-D3(BJ)_entropy_at_298_K_and_1_bar_J_per_mol_K": 207}, "ceiling_on_the_forward_rate_at_300_°C": {"log10_per_s_in_100_Pa_of_N2": {"ωB97M-V": -27.9, "PBE0-D3(BJ)": -25.9, "r²SCAN-D4": -24.9, "ωB97M(2)": -27.7, "CCSD(T)": -27.5}, "in_ωB97M-V": {"at_high_pressure": {"log10_per_s": -27.9, "Arrhenius_energy_kJ_per_mol": 537, "log10_of_the_prefactor_per_s": 21.0}, "log10_of_the_share_of_10_Pa_of_this_reactant_that_this_step_alone_would_split_at_equilibrium": -16.8}}}, {"reaction": "Al(iPr-amd)Cl2 → Al(iPr-amd)Cl + Cl", "how": "a ligand leaves the metal", "products_less_the_molecule": {"enthalpy_at_298_K_kJ_per_mol": {"ωB97M-V": 535.4, "PBE0-D3(BJ)": 511.3, "r²SCAN-D4": 513.1, "ωB97M(2)": 522.3, "CCSD(T)": 517.9, "ωB97M-V in PySCF": 535.4}, "agreement": "They agree on its sign, and span 24 kJ/mol, or 5% of ωB97M-V's.", "the_same_in_plane_waves": {"rev-vdW-DF2": 500.5, "r²SCAN+rVV10": 513.1, "optB88-vdW": 500.0, "RPBE": 474.0}, "spin–orbit_shift_within_those_kJ_per_mol (only degenerate radicals' and atoms' first-order lowering)": -3.7, "PBE0-D3(BJ)_entropy_at_298_K_and_1_bar_J_per_mol_K": 145}, "ceiling_on_the_forward_rate_at_300_°C": {"log10_per_s_in_100_Pa_of_N2": {"ωB97M-V": -31.3, "PBE0-D3(BJ)": -29.1, "r²SCAN-D4": -29.2, "ωB97M(2)": -30.1, "CCSD(T)": -29.7}, "in_ωB97M-V": {"at_high_pressure": {"log10_per_s": -31.3, "Arrhenius_energy_kJ_per_mol": 535, "log10_of_the_prefactor_per_s": 17.5}, "log10_of_the_share_of_10_Pa_of_this_reactant_that_this_step_alone_would_split_at_equilibrium": -18.5}}}], "these_channels_together": {"conditions": "10 Pa of the vapour in 100 Pa of N2. In ωB97M-V at 300 °C the fastest is Al(iPr-amd)Cl2 → AlHCl2 + CH3CH(CH3)NC(CH3)NC(CH3)CH3, which has only a ceiling. It's for single molecules, with no oligomer counted.", "fastest_of_them_at_300_°C": {"ωB97M-V": "Al(iPr-amd)Cl2 → AlHCl2 + CH3CH(CH3)NC(CH3)NC(CH3)CH3", "PBE0-D3(BJ)": "Al(iPr-amd)Cl2 → Al(CH3CH(CH3)NC(CH3)NCHCH3)Cl2 + CH3", "r²SCAN-D4": "Al(iPr-amd)Cl2 → Al(CH3CH(CH3)NC(CH3)NCHCH3)Cl2 + CH3", "ωB97M(2)": "Al(iPr-amd)Cl2 → AlHCl2 + CH3CH(CH3)NC(CH3)NC(CH3)CH3", "CCSD(T)": "Al(iPr-amd)Cl2 → AlHCl2 + CH3CH(CH3)NC(CH3)NC(CH3)CH3"}, "log10_of_the_ceiling_on_the_forward_rate_per_s": {"100 °C": {"ωB97M-V": -22.2, "PBE0-D3(BJ)": -21.2, "r²SCAN-D4": -18.9, "ωB97M(2)": -22.3, "CCSD(T)": -22.1}, "200 °C": {"ωB97M-V": -13.8, "PBE0-D3(BJ)": -13.7, "r²SCAN-D4": -11.5, "ωB97M(2)": -13.8, "CCSD(T)": -13.5}, "300 °C": {"ωB97M-V": -7.8, "PBE0-D3(BJ)": -8.2, "r²SCAN-D4": -6.1, "ωB97M(2)": -7.8, "CCSD(T)": -7.5}, "400 °C": {"ωB97M-V": -3.6, "PBE0-D3(BJ)": -4.0, "r²SCAN-D4": -2.2, "ωB97M(2)": -3.5, "CCSD(T)": -3.3}}, "spread_across_methods_in_powers_of_ten": {"100 °C": 3.3, "200 °C": 2.4, "300 °C": 2.1, "400 °C": 1.7}, "°C_at_which_the_ceiling_on_the_forward_rate_reaches_0.01_per_s": {"ωB97M-V": 445, "PBE0-D3(BJ)": 460, "r²SCAN-D4": 405, "ωB97M(2)": 445, "CCSD(T)": 440}, "°C_at_which_Al(iPr-amd)Cl2 → AlHCl2 + CH3CH(CH3)NC(CH3)NC(CH3)CH3_alone_would_split_1%_of_10_Pa_of_its_reactant_at_equilibrium": {"ωB97M-V": 580, "PBE0-D3(BJ)": 605, "r²SCAN-D4": 585, "ωB97M(2)": 575, "CCSD(T)": 570}}, "species": [{"species": "Al(iPr-amd)Cl2", "spin_in_ωB97M-V": "singlet", "in_PBE0-D3(BJ)": {"ligands": [{"ligand": "iPr-amd", "count": 1, "distances_Å": {"Al–N": [1.893, 1.895]}, "summed_bond_order": 1.0, "intrinsic_charge_e": -0.24}, {"ligand": "Cl", "count": 2, "distances_Å": {"Al–Cl": [2.111]}, "summed_bond_order": 0.88, "intrinsic_charge_e": -0.4}], "centre's_charge_e": {"intrinsic": 1.05, "Bader": 2.46}, "dipole_moment_D": 6.37, "highest_filled_level_eV": -6.74, "orbital_gap_eV": 6.19, "zero_point_energy_kJ_per_mol": 653.4, "entropy_at_298_K_J_per_mol_K": 550, "atoms_Å": "Al 0.000 0.000 0.000; C -2.941 -1.501 1.865; H -3.724 -0.769 2.049; H -3.358 -2.338 1.306; H -2.593 -1.887 2.825; C -1.796 -0.903 1.125; N -1.637 0.391 0.870; C -2.440 1.474 1.390; H -3.500 1.200 1.324; C -2.216 2.695 0.515; H -2.826 3.532 0.858; H -1.168 3.002 0.558; H -2.466 2.482 -0.524; C -2.096 1.765 2.845; H -1.041 2.033 2.932; H -2.698 2.592 3.227; H -2.275 0.894 3.477; N -0.780 -1.604 0.635; C -0.690 -3.045 0.599; H -1.210 -3.455 1.473; C 0.773 -3.444 0.688; H 1.231 -3.051 1.595; H 0.878 -4.530 0.683; H 1.325 -3.048 -0.169; C -1.338 -3.599 -0.663; H -2.392 -3.321 -0.724; H -1.269 -4.688 -0.689; H -0.837 -3.198 -1.547; Cl 0.043 0.220 -2.099; Cl 1.728 0.675 1.008"}}, {"species": "Al(iPr-amd)Cl", "spin_in_ωB97M-V": "doublet", "in_PBE0-D3(BJ)": {"ligands": [{"ligand": "iPr-amd", "count": 1, "distances_Å": {"Al–N": [1.923, 1.924]}, "summed_bond_order": 1.06, "intrinsic_charge_e": -0.25}, {"ligand": "Cl", "count": 1, "distances_Å": {"Al–Cl": [2.144]}, "summed_bond_order": 0.9, "intrinsic_charge_e": -0.42}], "centre's_charge_e": {"intrinsic": 0.68, "Bader": 1.69}, "atoms_Å": "Al 0.000 0.000 0.000; C 2.358 -0.646 2.947; H 2.513 -1.718 3.086; H 1.907 -0.259 3.861; H 3.325 -0.173 2.801; C 1.454 -0.416 1.783; N 0.173 -0.760 1.759; C -0.573 -1.292 2.874; H 0.108 -1.868 3.512; C -1.637 -2.238 2.344; H -2.332 -1.699 1.695; H -1.188 -3.041 1.760; H -2.209 -2.675 3.164; C -1.191 -0.178 3.709; H -1.746 -0.587 4.555; H -0.428 0.501 4.095; H -1.880 0.409 3.096; N 1.808 0.154 0.639; C 3.147 0.504 0.232; H 3.680 0.956 1.079; C 3.062 1.541 -0.874; H 2.523 2.427 -0.537; H 2.536 1.128 -1.738; H 4.059 1.842 -1.197; C 3.917 -0.728 -0.228; H 4.926 -0.459 -0.548; H 3.999 -1.465 0.574; H 3.399 -1.199 -1.065; Cl -0.186 -1.469 -1.551"}}, {"species": "Cl", "spin_in_ωB97M-V": "doublet"}, {"species": "AlCl2", "spin_in_ωB97M-V": "doublet", "in_PBE0-D3(BJ)": {"ligands": [{"ligand": "Cl", "count": 2, "distances_Å": {"Al–Cl": [2.101]}, "summed_bond_order": 1.0, "intrinsic_charge_e": -0.36}], "centre's_charge_e": {"intrinsic": 0.72, "Bader": 1.63}, "atoms_Å": "Al 0.000 0.000 0.000; Cl 0.982 0.994 1.569; Cl 0.280 -2.070 -0.223"}}, {"species": "iPr-amd", "spin_in_ωB97M-V": "doublet", "in_PBE0-D3(BJ)": {"bond_lengths_Å": {"C–H": [1.09, 1.1], "C–C": [1.51, 1.52, 1.53], "C–N": [1.32, 1.33, 1.44]}, "atoms_Å": "C 0.000 0.000 0.000; H 1.055 0.086 0.268; H -0.540 -0.434 0.837; H -0.375 1.010 -0.178; C -0.184 -0.879 -1.209; N 0.316 -0.614 -2.399; C 1.020 0.620 -2.627; H 1.411 1.052 -1.697; C 0.039 1.618 -3.239; H 0.549 2.557 -3.464; H -0.374 1.214 -4.165; H -0.789 1.828 -2.560; C 2.184 0.353 -3.568; H 2.729 1.276 -3.774; H 1.819 -0.057 -4.511; H 2.878 -0.367 -3.132; N -0.921 -1.972 -1.010; C -1.148 -2.871 -2.114; H -0.371 -2.765 -2.876; C -1.168 -4.294 -1.579; H -1.952 -4.409 -0.828; H -1.352 -5.001 -2.390; H -0.214 -4.548 -1.114; C -2.487 -2.502 -2.749; H -3.285 -2.529 -2.004; H -2.443 -1.500 -3.177; H -2.729 -3.211 -3.543"}}, {"species": "Al(CH3CH(CH3)NC(CH3)NCHCH3)Cl2", "spin_in_ωB97M-V": "doublet", "in_PBE0-D3(BJ)": {"ligands": [{"ligand": "CH3CH(CH3)NC(CH3)NCHCH3", "count": 1, "distances_Å": {"Al–N": [1.881, 1.922]}, "summed_bond_order": 0.99, "intrinsic_charge_e": -0.26}, {"ligand": "Cl", "count": 2, "distances_Å": {"Al–Cl": [2.106]}, "summed_bond_order": 0.89, "intrinsic_charge_e": -0.4}], "centre's_charge_e": {"intrinsic": 1.06, "Bader": 2.45}, "atoms_Å": "Al 0.000 0.000 0.000; C -2.791 -0.160 -2.284; H -2.123 0.469 -2.885; H -3.654 -0.410 -2.898; H -3.138 0.458 -1.448; C -2.110 -1.385 -1.806; H -2.409 -2.369 -2.145; N -1.070 -1.273 -0.964; C -0.331 -2.261 -0.435; C -0.564 -3.693 -0.730; H 0.093 -4.337 -0.152; H -0.403 -3.889 -1.794; H -1.602 -3.954 -0.508; N 0.597 -1.743 0.380; C 1.652 -2.481 1.031; H 1.237 -3.409 1.445; C 2.761 -2.836 0.047; H 3.556 -3.394 0.546; H 3.188 -1.925 -0.376; H 2.382 -3.444 -0.776; C 2.183 -1.646 2.182; H 2.968 -2.182 2.717; H 1.387 -1.399 2.886; H 2.609 -0.713 1.806; Cl -1.016 1.021 1.535; Cl 1.282 1.174 -1.191"}}, {"species": "CH3", "spin_in_ωB97M-V": "doublet", "in_PBE0-D3(BJ)": {"bond_lengths_Å": {"C–H": [1.08]}, "atoms_Å": "C 0.000 0.000 0.000; H 0.208 0.568 0.894; H -0.318 -1.029 0.076; H 0.110 0.460 -0.970"}}, {"species": "Al(CH3)Cl2", "spin_in_ωB97M-V": "singlet", "in_PBE0-D3(BJ)": {"ligands": [{"ligand": "CH3", "count": 1, "distances_Å": {"Al–C": [1.927]}, "summed_bond_order": 0.84, "intrinsic_charge_e": -0.35}, {"ligand": "Cl", "count": 2, "distances_Å": {"Al–Cl": [2.09]}, "summed_bond_order": 0.95, "intrinsic_charge_e": -0.37}], "centre's_charge_e": {"intrinsic": 1.09, "Bader": 2.35}, "atoms_Å": "Al 0.000 0.000 0.000; C -1.250 -0.469 1.389; H -1.910 -1.269 1.043; H -1.883 0.382 1.645; H -0.740 -0.816 2.289; Cl -0.608 1.071 -1.688; Cl 2.016 -0.542 0.087"}}, {"species": "CH3CH(CH3)NC(CH3)NCHCH3", "spin_in_ωB97M-V": "singlet", "in_PBE0-D3(BJ)": {"bond_lengths_Å": {"C–H": [1.09, 1.1], "C–C": [1.49, 1.5, 1.52], "C–N": [1.26, 1.27, 1.41, 1.45]}, "atoms_Å": "C 0.000 0.000 0.000; H -0.895 0.012 0.628; H 0.660 0.785 0.380; H -0.274 0.222 -1.030; C 0.673 -1.321 0.089; H 0.992 -1.641 1.091; N 0.880 -2.044 -0.923; C 1.519 -3.289 -0.803; C 0.591 -4.431 -0.542; H -0.204 -4.449 -1.290; H 0.112 -4.317 0.434; H 1.147 -5.365 -0.570; N 2.756 -3.485 -0.983; C 3.634 -2.363 -1.262; H 3.065 -1.500 -1.633; C 4.347 -1.955 0.019; H 5.073 -1.163 -0.178; H 3.638 -1.593 0.767; H 4.874 -2.812 0.443; C 4.628 -2.785 -2.330; H 4.110 -3.079 -3.244; H 5.311 -1.968 -2.568; H 5.211 -3.641 -1.983"}}, {"species": "CH3CH(CH3)NCNCH(CH3)CH3", "spin_in_ωB97M-V": "singlet", "in_PBE0-D3(BJ)": {"bond_lengths_Å": {"C–H": [1.09], "C–C": [1.52], "C–N": [1.22, 1.46]}, "atoms_Å": "C 0.000 0.000 0.000; H 0.847 -0.368 0.582; H -0.775 -0.768 0.000; H -0.397 0.886 0.503; C 0.435 0.342 -1.413; H 0.842 -0.559 -1.884; C 1.512 1.412 -1.435; H 1.145 2.328 -0.966; H 1.800 1.646 -2.459; H 2.395 1.076 -0.889; N -0.668 0.769 -2.263; C -1.833 0.888 -1.935; N -3.032 0.934 -1.743; C -3.790 2.076 -1.250; H -4.517 2.312 -2.033; C -2.928 3.299 -0.999; H -3.544 4.143 -0.684; H -2.382 3.589 -1.898; H -2.200 3.099 -0.207; C -4.555 1.654 -0.008; H -5.213 2.458 0.327; H -5.159 0.769 -0.211; H -3.862 1.415 0.802"}}, {"species": "AlHCl2", "spin_in_ωB97M-V": "singlet", "in_PBE0-D3(BJ)": {"ligands": [{"ligand": "Cl", "count": 2, "distances_Å": {"Al–Cl": [2.081]}, "summed_bond_order": 0.97, "intrinsic_charge_e": -0.36}, {"ligand": "H", "count": 1, "distances_Å": {"Al–H": [1.561]}, "summed_bond_order": 0.88, "intrinsic_charge_e": -0.23}], "centre's_charge_e": {"intrinsic": 0.96, "Bader": 2.33}, "atoms_Å": "Al 0.000 0.000 0.000; Cl 1.600 0.679 -1.145; Cl 0.069 -1.948 0.728; H -1.218 0.928 0.305"}}, {"species": "CH3CH(CH3)NC(CH3)NC(CH3)CH3", "spin_in_ωB97M-V": "singlet", "in_PBE0-D3(BJ)": {"bond_lengths_Å": {"C–H": [1.09, 1.1], "C–C": [1.5, 1.52], "C–N": [1.27, 1.4, 1.45]}, "atoms_Å": "C 0.000 0.000 0.000; H -0.462 -0.066 0.983; H -0.672 0.521 -0.686; H 0.125 -1.014 -0.391; C 1.332 0.688 0.047; C 1.997 0.927 -1.270; H 2.965 1.402 -1.125; H 1.371 1.562 -1.902; H 2.130 -0.016 -1.807; N 1.916 1.063 1.107; C 1.371 0.880 2.382; C 0.721 2.107 2.937; H 0.397 1.919 3.958; H 1.419 2.946 2.915; H -0.139 2.391 2.324; N 1.479 -0.162 3.097; C 2.135 -1.350 2.590; H 2.365 -1.271 1.519; C 3.445 -1.533 3.341; H 3.255 -1.600 4.414; H 4.113 -0.688 3.166; H 3.951 -2.445 3.018; C 1.211 -2.539 2.799; H 0.273 -2.408 2.255; H 0.971 -2.644 3.859; H 1.683 -3.461 2.454"}}], "relaxed_again_in_plane_waves": {"method": "From the same search, relaxed in rev-vdW-DF2 with the spin held, and with vibrations by finite differences. Its entropy is harmonic, at 1 bar, with softer modes raised to 50 cm⁻¹.", "species": [{"species": "Al(iPr-amd)Cl2", "in_rev-vdW-DF2": {"spin": "singlet", "entropy_at_298_K_J_per_mol_K": 575, "wavenumbers_cm⁻¹_(imaginary_as_negative)": "35 39 43 51 73 90 93 101 136 148 199 224 228 231 261 267 274 297 328 377 402 431 448 467 533 536 580 582 626 826 831 867 902 903 921 928 930 1009 1015 1065 1110 1116 1142 1155 1162 1260 1301 1302 1319 1327 1349 1351 1354 1372 1373 1410 1427 1432 1434 1437 1439 1448 1449 1456 1458 1475 1495 2891 2901 2940 2941 2945 2945 2962 3010 3011 3011 3012 3017 3018 3021 3029 3030 3061"}}]}, "run_times": ["search over shapes, conformers and spins, with the learned potential OrbMol-v2, 5 runs (26 to 30 atoms): 94 to 223 s each on 16 vCPUs (AMD EPYC, Intel Xeon).", "rev-vdW-DF2 relaxations and vibrations in plane waves, in our DFT code (30 atoms): 2,031 s on 16 vCPUs (AMD EPYC).", "single points in four functionals in plane waves, in our DFT code, 10 runs (23 to 30 atoms): 62 to 340 s each on 16 vCPUs (AMD EPYC).", "PBE0-D3(BJ) relaxations and vibrations, in our DFT code, 3 runs (26 to 30 atoms): 255 to 822 s each on 16 vCPUs (AMD EPYC).", "single points in four functionals, with PBE0's charges and bond orders, in our DFT code, 6 runs (26 to 30 atoms): 96 to 175 s each on 16 vCPUs (AMD EPYC).", "survey of the ways to fall apart, with the learned potential OrbMol-v2 (30 atoms): 67 s on 16 vCPUs (Intel Xeon).", "CCSD(T) in a triple-zeta basis, and MP2 in a quadruple-zeta one, in our DFT code, 3 runs (27 to 30 atoms): 63 to 88 s each on one H200.", "PBE0-D3(BJ) relaxations and vibrations, in our DFT code, 5 runs (1 to 7 atoms): 5 to 67 s each on 4 vCPUs (AMD EPYC).", "single points in four functionals, with PBE0's charges and bond orders, in our DFT code, 5 runs (1 to 7 atoms): 4 to 29 s each on 4 vCPUs (AMD EPYC).", "CCSD(T) in a triple-zeta basis, and MP2 in a quadruple-zeta one, in our DFT code, 4 runs (1 to 4 atoms): 3 to 10 s each on 4 vCPUs (AMD EPYC).", "single points in four functionals in plane waves, in our DFT code, 6 runs (1 to 27 atoms): 64 to 276 s each on 8 vCPUs (AMD EPYC).", "search over shapes, conformers and spins, with the learned potential OrbMol-v2, 6 runs (3 to 23 atoms): 14 to 74 s each on 4 vCPUs (AMD EPYC, Intel Xeon).", "PBE0-D3(BJ) relaxations and vibrations, in our DFT code, 4 runs (23 to 27 atoms): 104 to 187 s each on 8 vCPUs (AMD EPYC).", "single points in four functionals, with PBE0's charges and bond orders, in our DFT code, 4 runs (23 to 27 atoms): 96 to 127 s each on 8 vCPUs (AMD EPYC).", "CCSD(T) in a triple-zeta basis, and MP2 in a quadruple-zeta one, in our DFT code, 4 runs (26 to 30 atoms): 48 to 109 s each on one H100.", "search for a saddle point, with the learned potential OrbMol-v2, 5 runs (30 atoms): 407 to 888 s each on 16 vCPUs (AMD EPYC).", "CCSD(T) in a triple-zeta basis, and MP2 in a quadruple-zeta one, in our DFT code (7 atoms): 12 s on 8 vCPUs (AMD EPYC).", "CCSD(T) in a triple-zeta basis, and MP2 in a quadruple-zeta one, in our DFT code, 3 runs (23 to 26 atoms): 214 to 443 s each on 32 vCPUs (AMD EPYC).", "single points in four functionals in plane waves, in our DFT code, in which at least one calculation stopped for want of memory, 3 runs (23 to 26 atoms): 66 to 80 s each on 8 vCPUs (AMD EPYC).", "PBE0-D3(BJ) saddle search and vibrations, in our DFT code, 3 runs (30 atoms): 200 to 215 s each on 16 vCPUs (AMD EPYC)."]}